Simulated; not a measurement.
{"fragment": "Rh(PF3)", "formula": "RhPF3", "covered_by": "Al*, 12 in the cell, or 11.9 a nm²", "face": "RhAl(110)", "about": "Part of a network of reactions for the thermal atomic layer deposition of RhAl on itself. The slab was cut from the crystal at rev-vdW-DF2's lattice (a = 2.990 Å), and is 6.4 Å thick, with its lowest 50% of atoms held and Al and Rh outermost. In rev-vdW-DF2 it had the lowest surface energy of 8 endings of 5 low-index faces that aren't polar, each in its smallest cell, at chemical potentials midway between those of the film's equilibria with its two neighbouring solids. In rev-vdW-DF2's tests of this slab with Cl, CO and an adatom, a finer k-mesh than the energies' moved an energy of adsorption by up to 0.04 eV (2.3%), a wider cell (where the site was the same) by 0.009 eV (0.5%), and more held layers by 0.06 eV (3.7%), where the percentages are of those energies' mean size.", "method": "Plane-wave PAW DFT in our DFT code. rev-vdW-DF2 made the structures and vibrations, from starts that learned potentials proposed, and r²SCAN+rVV10, optB88-vdW and RPBE are single points on those structures. optB88-vdW is close kin to rev-vdW-DF2, so their agreement shows little. RPBE has no dispersion, so it binds large fragments too weakly, to the slab and to each other. A star marks what is adsorbed. Energies are electronic, with no zero-point energy unless they say so. PET-MAD ran with D3 dispersion. The slab is Al32Rh32, with its lowest 32 atoms held, in a cell of 1.01 nm² by 25 Å, with a dipole correction. Its k-mesh is 2×2 shifted for structures and 3×3 for energies, which are extrapolated from a Gaussian smearing of 0.2 eV. Each energy had a search for lower electronic states. rev-vdW-DF2's also tested for a magnet, and the other methods have spin only where it found one. In a bond or a structure the slab's atoms are marked (s) and the layer's (l), and z is from the slab's highest atom under the layer alone. Atoms count as bonded within 1.22 times the sum of their covalent radii plus 0.1 Å, and hollows of different stacking aren't told apart. Wavenumbers are with the slab held still, so by the reduced mass the stretch of a bond to one of its atoms is too low, by up to about half where that atom is much the lighter. The layer is held still too, so the stretch of a heavy atom's bond to one of its light atoms can be several times too low. The layer serves as the surface. Its atoms stay near their places in the lowest arrangement found in which all touch the slab, and none of the slab's moves by over about 1.8 Å. Each energy is taken against that layer alone. Whatever the equation names is added to the whole layer. Whether such a layer would form, or last at a process's temperature, isn't tested here.", "the_layer_alone_in_rev-vdW-DF2": {"copies_by_their_bonds": {"Al to 2 Al and 2 Rh": 8, "Al to 2 Al": 4}, "contacts_of_bonding_length_between_copies": {"Al–Al": 20}}, "known_errors": ["Against 9 binding energies of H, O and small molecules on Ru, Rh and Ir, derived from measurements, the mean absolute error was 0.33 eV (29% of the mean size) in rev-vdW-DF2, 0.49 (43%) in r²SCAN+rVV10, 0.33 (29%) in optB88-vdW and 0.29 (25%) in RPBE. In rev-vdW-DF2, all of them were too strong. RPBE's error is mostly that of NH₃ and two alkanes, which it binds too weakly or not at all. In rev-vdW-DF2, 7 differences between them of over 0.2 eV (0.61 on average) were 25% off, and 100% had the right sign. So rev-vdW-DF2 missed our pass mark (0.2 eV and 25%, with differences under 50% off and 85% right in sign). Trends between faces are barely tested. No measured case had a halogen, a precursor or a large ligand, or was on Mo or a compound.", "In all 26 whole reactions that were checked against tabulated enthalpies (of metal halides, carbonyls and RuO₄), all four methods put the way from the gaseous precursor to the film too far uphill, by a mean 1.6 to 1.9 eV a molecule (47% to 57% of the mean size). Their spread doesn't show this error, and how it's shared among the steps is unknown.", "That check is of clean faces. Among spectators only two values were checked, water's binding among O on Ru and CO's barrier to burning among O on Rh (with 0.44 of a layer, against the measured 0.5), and the mean absolute error was 0.18 eV (20% of the mean size) in rev-vdW-DF2, 0.33 (37%) in r²SCAN+rVV10, 0.18 (21%) in optB88-vdW and 0.27 (30%) in RPBE. These are too few for a pass.", "A lower arrangement may exist. A fragment that is no step's reactant has seldom had such a start.", "Of 161 random states and tops on covered faces, a search twice as long from another seed found one lower by over 0.1 eV for 29 (18%), by 1.12 eV at most, and only a higher one for 25. It found one for 1 of the 2 that had none.", "In 14 random cases with no spin in the narrower cells, VASP's r²SCAN+rVV10 gave the saddles' heights over their two ends within 0.008 eV of this program's on average (1.0% of their mean size), and 0.04 eV at worst."], "search": "The learned potential PET-MAD relaxed 112 starts, and then 96 changes to the lowest. Another learned potential relaxed the lowest again, with more starts. DFT relaxed 2 of the proposed structures.", "reaction": "Rh(solid) + 3 HF(g) + PH3(g) → Rh(PF3)* + 3 H2(g)", "its_energy_eV": {"covered": {"rev-vdW-DF2": -4.33, "r²SCAN+rVV10": -4.87, "optB88-vdW": -4.41, "RPBE": -3.66, "range": "1.21 eV, 28% of their mean size (0.54 eV without RPBE)", "signs": "agree"}, "clean": {"rev-vdW-DF2": -2.15, "r²SCAN+rVV10": -2.46, "optB88-vdW": -2.39, "RPBE": -1.52}}, "rise_from_the_clean_face_eV": {"rev-vdW-DF2": -2.18, "r²SCAN+rVV10": -2.41, "optB88-vdW": -2.02, "RPBE": -2.14, "range": "0.39 eV, 18% of their mean size (0.39 eV without RPBE)", "signs": "agree"}, "in_rev-vdW-DF2": {"bonded": "Rh to 8 Al", "bonded_on_the_clean_face": "Rh to 2 Al and 2 Rh", "bonds_to_the_slab_Å": {"Rh1–Al(l)": [2.66, 2.66, 2.66, 2.66, 2.99, 3.0], "Rh1–Al(s)": [2.84, 2.85]}, "own_bonds_Å": {"Rh1–P3": 2.18, "F2–P3": 1.59, "P3–F4": 1.59, "P3–F5": 1.59}, "bader_charge_e": -1.62, "bader_charges_e": {"Rh1": -1.57, "F2": -0.81, "P3": 2.37, "F4": -0.81, "F5": -0.81}, "work_function_eV": {"the_layer_alone": 4.58, "with_it": 4.6}, "wavenumbers_cm-1": "15 37 45 83 85 92 194 198 251 346 350 490 799 801 804", "structure_Å": "Rh1 0.00 0.00 2.36; F2 -1.21 -0.46 5.37; P3 0.07 -0.04 4.54; F4 1.10 -0.98 5.28; F5 0.40 1.28 5.35; Al(s) 0.87 1.24 -0.05; Al(s) -0.88 -1.23 -0.05; Al(l) 1.73 2.45 2.53; Al(l) 2.64 -0.05 2.02; Al(l) -2.64 0.07 2.02; Al(l) -1.73 -2.43 2.53; Al(l) -0.94 2.47 2.02; Al(l) 0.93 -2.47 2.02"}, "run_times": ["a search for a fragment's layers with the learned potential PET-MAD (84 atoms): 952 s on 16 vCPUs (AMD EPYC).", "anneals by molecular dynamics, and relaxations with a learned potential, and not DFT (76 atoms): 121 s on one shared H100.", "relaxations with a learned potential, and not DFT, 2 runs (76 to 81 atoms): 1 to 36 s each on one shared H100.", "rev-vdW-DF2 relaxation of a slab in our DFT code, 6 runs (76 to 81 atoms): 30 to 85 s each on 16 vCPUs (AMD EPYC).", "rev-vdW-DF2 single point on a slab in our DFT code, with a search for lower electronic states, 4 runs (76 to 81 atoms): 47 to 539 s each on 16 vCPUs (AMD EPYC, Intel Xeon).", "a search for a fragment's poses with the learned potential PET-MAD (81 atoms): 508 s on 16 vCPUs (AMD EPYC).", "r²SCAN+rVV10 single point on a slab in our DFT code, with a search for lower electronic states, 2 runs (76 to 81 atoms): 81 to 126 s each on 16 vCPUs (AMD EPYC, Intel Xeon).", "optB88-vdW single point on a slab in our DFT code, with a search for lower electronic states, 2 runs (76 to 81 atoms): 56 to 60 s each on 16 vCPUs (AMD EPYC).", "RPBE single point on a slab in our DFT code, with a search for lower electronic states, 2 runs (76 to 81 atoms): 22 to 32 s each on 16 vCPUs (AMD EPYC).", "rev-vdW-DF2 force constants of an adsorbate by finite differences in our DFT code (81 atoms): 797 s on 16 vCPUs (Intel Xeon)."]}